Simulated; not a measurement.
{"formula": "YCuS2", "space_group": "Pnma", "property": "Seebeck coefficient against doping and temperature", "of": {"carriers": "electrons"}, "method": {"name": "Boltzmann equation at a constant relaxation time, on r²SCAN's bands with spin–orbit coupling", "program": "The DFT code and BoltzTraP2 26.3.1", "known_error": "In our only tests with gaps over 1 eV in r²SCAN, on three oxides and TiCoSb, whose gaps reach 2.2 eV, it fell short of all 14 measured coefficients, typically by a third. Our checks add no k-points between the lines that a note describes, so a value can occasionally be off by several times what they show, above all where many bands cross near an edge, as in a supercell."}, "notes": ["Each mass is that of one parabolic band with as many electrons and the same conductivity or Seebeck coefficient.", "While one sign of carrier conducts, the coefficient depends on how the relaxation time changes with energy, and not on its length. The second set of values has scattering in proportion to the density of states, which in doped crystals missed measurements by more, nearly always falling short, and sometimes had the wrong sign.", "Doping only moves the Fermi level in the static crystal's bands, which is crude at 10²¹ per cm³. Phonon drag and polarons are left out, and whether the crystal can be so doped or so heated isn't calculated.", "The remaining notes are on the crystal's structure and ground state.", "r²SCAN puts Cu's and Ag's filled d levels too high, so such a compound's gap is typically 0.6 to 1.1 eV too narrow, and can close."], "caution": "Some of these results are doubtful; see the notes after them.", "structure": {"cell": {"a": 13.454, "b": 3.946, "c": 6.245}, "sites": [["Y", "4c", 0.1345, 0.25, 0.0023], ["Cu", "4c", 0.4565, 0.25, 0.1218], ["S", "4c", 0.2979, 0.25, 0.2562], ["S", "4c", 0.4612, 0.25, 0.7461]], "relaxed_in": "r²SCAN", "starting_structure": "a measured one from the Crystallography Open Database"}, "values": {"net_doping_per_cm3": [1e+18, 1e+19, 1e+20, 1e+21], "seebeck_coefficient_microvolt_per_K": {"300 K": [-612, -414, -219, -60], "600 K": [-689, -491, -294, -118], "900 K": [-740, -542, -345, -161]}, "seebeck_coefficient_with_scattering_by_density_of_states_microvolt_per_K": {"300 K": [-581, -384, -193, -43], "600 K": [-656, -458, -261, -79], "900 K": [-698, -499, -302, -114]}, "seebeck_coefficient_by_axis_microvolt_per_K": {"a": {"300 K": [-598, -399, -202, -72], "600 K": [-722, -524, -333, -216], "900 K": [-823, -625, -430, -251]}, "b": {"300 K": [-618, -420, -225, -61], "600 K": [-691, -493, -296, -111], "900 K": [-734, -536, -338, -149]}, "c": {"300 K": [-574, -376, -178, -7], "600 K": [-634, -435, -238, -68], "900 K": [-692, -494, -298, -138]}}, "conductivity_over_relaxation_time_1e18_per_ohm_m_s": {"300 K": [0.031, 0.3, 3.0, 26], "600 K": [0.028, 0.28, 2.7, 25], "900 K": [0.026, 0.26, 2.5, 24]}, "conductivity_over_relaxation_time_by_axis_1e18_per_ohm_m_s": {"a": {"300 K": [0.0063, 0.063, 0.6, 3.6], "600 K": [0.0056, 0.056, 0.55, 6.0], "900 K": [0.0069, 0.069, 0.7, 8.4]}, "b": {"300 K": [0.076, 0.76, 7.6, 71], "600 K": [0.072, 0.72, 7.2, 66], "900 K": [0.066, 0.66, 6.5, 60]}, "c": {"300 K": [0.0089, 0.088, 0.8, 3.1], "600 K": [0.0055, 0.055, 0.51, 2.8], "900 K": [0.004, 0.039, 0.38, 2.6]}}, "undoped_seebeck_coefficient_microvolt_per_K": {"900 K": -433}, "undoped_seebeck_coefficient_with_scattering_by_density_of_states_microvolt_per_K": {"900 K": -388}, "undoped_seebeck_coefficient_by_axis_microvolt_per_K": {"a": {"900 K": -362}, "b": {"900 K": -740}, "c": {"900 K": 788}}, "undoped_conductivity_over_relaxation_time_1e18_per_ohm_m_s": {"900 K": 9.3e-05}, "undoped_conductivity_over_relaxation_time_by_axis_1e18_per_ohm_m_s": {"a": {"900 K": 2.7e-05}, "b": {"900 K": 0.0002}, "c": {"900 K": 4.9e-05}}, "undoped_carriers_of_each_sign_per_cm3": {"900 K": 2400000000000000.0}, "fermi_level_above_the_conduction_band_bottom_eV": {"300 K": [-0.12, -0.06, 0.0, 0.14], "600 K": [-0.3, -0.18, -0.05, 0.12], "900 K": [-0.49, -0.31, -0.13, 0.09]}, "conductivity_mass_in_electron_masses": {"300 K": [0.92, 0.92, 0.94, 1.1], "600 K": [1.0, 1.0, 1.0, 1.1], "900 K": [1.1, 1.1, 1.1, 1.2]}, "seebeck_mass_in_electron_masses": {"300 K": [2.5, 2.5, 2.4, 2.0], "600 K": [2.3, 2.3, 2.3, 2.2], "900 K": [2.2, 2.2, 2.2, 2.3]}, "highest_power_factor_over_relaxation_time_1e10_W_per_m_K2_s": {"300 K": 16, "600 K": 36, "900 K": 61}, "doping_at_that_power_factor_per_cm3": {"300 K": 2e+20, "600 K": 6e+20, "900 K": 1e+21}, "seebeck_coefficient_at_that_power_factor_microvolt_per_K": {"300 K": -161, "600 K": -153, "900 K": -161}, "gap_of_these_bands_eV": 1.9}, "ground_state": {"method": "r²SCAN", "program": "dft", "energy_above_hull_meV_per_atom": 0, "magnetic_order": "none"}, "notes_on_the_results": {"notes": ["The bands have a gap of 1.90 eV, against a gap of 1.90 eV without spin–orbit coupling.", "The sums count the calculated bands' states within 1.2 eV of the band edges, with BoltzTraP2's limit on the Fermi function's argument (fd._FD_XMAX) set to 60. For the second set, our script finds the mean squared velocity at each energy in bins of 0.005 meV, on up to eight randomly shifted k-meshes.", "BoltzTraP2 interpolated the bands from 801 k-points that symmetry leaves distinct, and misses further points near the edges by about 1 meV. The crystal's lattice planes lie up to 13.5 Å apart, so each k-point near a band edge was put on a line of 16 across the zone, at right angles to those planes. As a check, the sums were repeated with lines of half as many, and with a Fourier series that is smoother from one line to the next, each time with other random shifts. That changes the given tables of Seebeck coefficients and conductivities by 4% or less, with a coefficient's size taken as at least 86 μV/K and at most 500.", "The undoped values hang on the gap, and the coefficient above all on the assumption that electrons and holes have the same relaxation time. At 900 K they hold only for a perfect crystal, since a real one's defects can outnumber so few carriers. At 300 and 600 K so few carriers cross the gap that they aren't given.", "The values without an axis are for grains of all orientations side by side. It can conduct under 5% as well along a and along c as it does at best, so the coefficient there is of little use.", "The highest power factor is sought among the dopings of 10¹⁷ to 10²¹ per cm³ that give the coefficient the carriers' own sign, and leave the Fermi level within 0.5 eV of the gap. At 900 K it is still rising at one of those limits."]}, "run_times": {"this_property": ["r²SCAN+SOC single point with band energies, 6 runs (16 atoms, 30 k-points): from 21 s (bands at 32 k-points) to 4.4 min (bands at 179 k-points) on 16 vCPUs, summing to 11 min.", "BoltzTraP2, band interpolation and Boltzmann transport, 3 runs (16 atoms, 19 bands): from 19 s (429 irreducible k-points) to 32 s (801 irreducible k-points) on 4 vCPUs (AMD EPYC), summing to 77 s.", "Together these used 2.9 vCPU-hours."]}}